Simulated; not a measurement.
{"formula": "Ti2SnC", "space_group": "P6_3/mmc", "property": "relaxed structure and ground state", "method": {"name": "r²SCAN+D4", "program": "dft", "in_general": "The crystal is relaxed with density functional theory in a plane-wave PAW code, using r²SCAN+D4, with spin. That is r²SCAN, a meta-GGA functional, with the D4 correction for dispersion forces. DFT starts from a learned potential's guess (PET-MAD or PET-OMat) where that lies near the starting structure, and from the starting structure too where the guess goes far. A few collinear magnetic orders are tried wherever a moment survives, and the relaxation keeps the starting symmetry unless such an order lowers it. All this is at 0 K, for perfectly ordered crystals, without zero-point energy, spin–orbit coupling or a Hubbard U. D4 adds an attraction between pairs of atoms, whose strength goes by their elements, their numbers of neighbours and their estimated charges, and a term for triples. For many elements the pairs' strength can change abruptly with the number of neighbours, which put steps of up to 40 meV per atom in the energies of their measured crystals as we scaled the cells. Such steps turned up with Be, Na, Mg, K, Ca, Cr, Mn, Fe, Co, Ni, Rb, Sr, Tc, Ru, Pd, In, Sn, Cs, Ba, Eu, Re, Os, Tl and Pb, though seldom with some of them. Smaller ones, of up to about 7 meV per atom, also turned up with some of the other elements, most often Mo and W.", "caveats": ["Grey tin, the reference for Sn, really lies about 0.02 eV per atom below white tin, the metal (Mehl et al., arXiv:2010.07168), and r²SCAN makes that 0.13. So a metal's formation energy can be about 0.1 eV too high for each Sn atom, as our fit to measured intermetallics also finds, with a wide scatter. That changes its energy above competing phases only as far as elemental Sn is one of those competing phases."]}, "notes": ["Grey tin, the reference for Sn, really lies about 0.02 eV per atom below white tin, the metal (Mehl et al., arXiv:2010.07168), and r²SCAN makes that 0.13. So a metal's formation energy can be about 0.1 eV too high for each Sn atom, as our fit to measured intermetallics also finds, with a wide scatter. That changes its energy above competing phases only as far as elemental Sn is one of those competing phases.", "The dispersion term of r²SCAN+D4 can change abruptly with an atom's number of neighbours. As we scaled measured crystals' cells, this put steps of up to 7 meV per atom in the energies of some with Sn. We didn't check this crystal or its elements' references for such a step. One could make its cell and energy wrong."], "structure": {"cell": {"a": 3.155, "c": 13.7}, "sites": [["Ti", "4f", "1/3", "2/3", 0.5811], ["Sn", "2c", "1/3", "2/3", 0.25], ["C", "2a", 0, 0, 0]], "relaxed_in": "r²SCAN+D4", "starting_structure": "a calculated one from the Materials Project", "before_relaxation": {"space_group": "P6_3/mmc", "cell": {"a": 3.17, "c": 13.695}, "sites": [["Ti", "4f", "1/3", "2/3", 0.5813], ["Sn", "2c", "1/3", "2/3", 0.25], ["C", "2a", 0, 0, 0]]}}, "values": {"volume_Å3_per_atom": 14.77, "density_g_per_cm3": 6.37, "formation_energy_eV_per_atom": -0.83, "band_gap_eV": 0.0, "magnetic_order": "none"}, "notes_on_the_results": {"notes": ["Relaxed Ti₂SnC: space group P6_3/mmc, 8 atoms in the primitive cell, 14.77 Å³ per atom, 6.37 g/cm³", "Neighbours: Ti has 3 C at 2.13 Å, 9 Ti (3 at 2.87 and 6 at 3.16 Å) and 3 Sn at 2.95 Å. Sn has 6 Ti at 2.95 Å and 6 Sn at 3.16 Å [anticuboctahedron]. C has 6 Ti at 2.13 Å [CTi₆ octahedron, angles 85 to 95°].", "Formation energy: −0.830 eV per atom, from ω-Ti (space group P6/mmm; r²SCAN+D4 puts this form 18 meV per atom lower than hcp Ti), grey Sn (space group Fd-3m) and graphite (space group P6_3/mmc).", "Magnetism: no moments. No lower state came from starting with parallel spins.", "Band gap (r²SCAN+D4): none, so it is a metal. The density of states at the Fermi level, averaged over about 0.1 eV, is 0.43 per eV per atom."]}, "run_times": {"this_calculation": ["r²SCAN+D4 single point, 5 runs (8 atoms): from 5 s to 14 s (both of those: 363 k-points, spin-polarised, light settings) on 4 vCPUs, summing to 45 s.", "r²SCAN+D4 relaxation (8 atoms, 432 k-points, 6 steps): 13 s on 4 vCPUs (Intel Xeon).", "r²SCAN+D4 relaxation (8 atoms, 1,024 k-points, 5 steps): 6 s on 16 vCPUs (AMD EPYC).", "r²SCAN+D4 single point with band energies (8 atoms, 441 k-points, bands at 164 k-points): 14 s on 4 vCPUs (Intel Xeon).", "Together these used 6.4 vCPU-minutes."]}}